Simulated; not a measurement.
{"layers_of": "Ta", "formula": "Ta", "series": "Only the coverage changes.", "face": "Al₃Ta(110)", "about": "Part of a network of reactions for the thermal atomic layer deposition of Al3Ta on itself. The slab was cut from the crystal at rev-vdW-DF2's lattice (a = 3.846, c = 8.550 Å), and is 8.1 Å thick, with its lowest 57% of atoms held and Al outermost. In rev-vdW-DF2 it had the lowest surface energy of 23 endings of 9 low-index faces that aren't polar, each in its smallest cell, at chemical potentials midway between those of the film's equilibria with its two neighbouring solids. In rev-vdW-DF2's tests of this slab with Cl, CO and an adatom, a finer k-mesh than the energies' moved an energy of adsorption by up to 0.01 eV (0.7%), a wider cell (where the site was the same) by 0.01 eV (0.6%), and more held layers by 0.04 eV (2.3%), where the percentages are of those energies' mean size.", "method": "Plane-wave PAW DFT in our DFT code. rev-vdW-DF2 made the structures and vibrations, from starts that learned potentials proposed, and r²SCAN+rVV10, optB88-vdW and RPBE are single points on those structures. optB88-vdW is close kin to rev-vdW-DF2, so their agreement shows little. RPBE has no dispersion, so it binds large fragments too weakly, to the slab and to each other. A star marks what is adsorbed. Energies are electronic, with no zero-point energy unless they say so. PET-MAD ran with D3 dispersion. The slab is Al66Ta18, with its lowest 48 atoms held, in a cell of 1.40 nm² by 25 Å, with a dipole correction. Its k-mesh is 2×2 shifted for structures and 3×3 for energies, which are extrapolated from a Gaussian smearing of 0.2 eV. Each energy had a search for lower electronic states. rev-vdW-DF2's also tested for a magnet, and the other methods have spin only where it found one. Each layer is the lowest that was found with every copy whole and touching the slab, and with no atom of the slab over about 1.8 Å from its site. It has to repeat with the cell, so an order that doesn't fit is missed. Copies may not come within bonding distance, of about 1.25 single bonds, except by metal, Si or B atoms, or as bare P. Nothing here tests a layer against breaking up, or against a compound of the film.", "known_errors": ["Against 9 binding energies of H, O and small molecules on Ru, Rh and Ir, derived from measurements, the mean absolute error was 0.33 eV (29% of the mean size) in rev-vdW-DF2, 0.49 (43%) in r²SCAN+rVV10, 0.33 (29%) in optB88-vdW and 0.29 (25%) in RPBE. In rev-vdW-DF2, all of them were too strong. RPBE's error is mostly that of NH₃ and two alkanes, which it binds too weakly or not at all. In rev-vdW-DF2, 7 differences between them of over 0.2 eV (0.61 on average) were 25% off, and 100% had the right sign. So rev-vdW-DF2 missed our pass mark (0.2 eV and 25%, with differences under 50% off and 85% right in sign). Trends between faces are barely tested. No measured case had a halogen, a precursor or a large ligand, or was on Mo or a compound.", "Against the 7 densest layers seen in vacuum on Ru and Rh, the mean absolute error was 0.10 of a layer (17% of the mean size) in rev-vdW-DF2, 0.14 (23%) in r²SCAN+rVV10, 0.10 (17%) in optB88-vdW and 0.08 (14%) in RPBE. Ours end where one more molecule binds by under 30 kT, partly at assumed temperatures, and Cl's and Br's were 56% and 31% too dense in rev-vdW-DF2, though slow sticking may limit the measured ones. Against 2 measured falls of binding with coverage on Ru, the mean absolute error was 0.18 eV (41% of the mean size) in rev-vdW-DF2, 0.15 (34%) in r²SCAN+rVV10, 0.18 (40%) in optB88-vdW and 0.07 (16%) in RPBE. So rev-vdW-DF2 met our pass mark (20% in the layers, and 0.2 eV and 50% in the falls). No measured case was of a large ligand, or on Mo or a compound.", "For 42 random fragments and faces, a search twice as long from another seed differed by 0.010 eV a copy on average over 216 counts (4% of their mean change with coverage), and 0.24 at worst, where no atom of the slab had moved by over 0.8 Å. Where one had, it was 0.037 eV a copy on average over 69 counts (11% of their mean change with coverage), and 0.23 at worst.", "In 54 random cases with no spin in the narrower cells, VASP's r²SCAN+rVV10 gave the changes in a copy's mean energy with coverage within 0.011 eV of this program's on average (2.4% of their mean size), and 0.05 eV at worst."], "search": "At each count the learned potential PET-MAD began 64 to 96 relaxations, of ordered and random arrangements and of changes to the lowest. Another learned potential also ranked the lowest, with short anneals. DFT relaxed up to 4 of each count, and a lower one may exist.", "reaction": "Ta(solid) → Ta*", "how_to_read": "A further copy's energy is the mean for those added since the row before. Structures have z from the clean slab's highest atom. Only the last listed copy vibrates, with everything else still, and it needn't be a typical one.", "clean_face_in_rev-vdW-DF2": {"sides_Å": [[10.88, 0.0], [-2.72, 12.82]], "repeats_of_its_smallest_cell": 6, "work_function_eV": 4.01, "highest_atoms_Å": "Ta 2.72 0.00 -1.26; Ta 8.16 0.00 -1.26; Ta 5.44 4.28 -1.26; Ta 0.00 4.27 -1.26; Ta 2.72 8.55 -1.26; Ta 8.16 8.55 -1.26; Al 5.44 0.00 -1.05; Al 0.00 0.00 -1.05; Al 8.16 4.28 -1.05; Al 2.72 4.27 -1.05; Al 5.44 8.55 -1.05; Al 0.00 8.55 -1.05; Al 6.80 2.14 0.00; Al 1.36 2.14 0.00; Al -1.36 6.41 0.00; Al 4.08 6.41 0.00; Al 6.80 10.69 0.00; Al 1.36 10.69 0.00; Al 4.08 2.14 0.00; Al 9.52 2.14 0.00; Al 6.80 6.41 0.00; Al 1.36 6.41 0.00; Al 4.08 10.69 0.00; Al -1.36 10.69 0.00"}, "layers": [{"copies": 1, "per_nm²": 0.7, "each_further_copy_eV": {"rev-vdW-DF2": 2.2, "r²SCAN+rVV10": 2.41, "optB88-vdW": 2.14, "RPBE": 2.03, "range": "0.38 eV, 17% of their mean size (0.27 eV without RPBE)", "signs": "agree"}, "in_rev-vdW-DF2": {"copies_by_their_bonds": {"Ta to 6 Al and 1 Ta": 1}, "bonds_to_the_slab_Å": {"Ta–Al": "2.74 to 3.41", "Ta–Ta": "2.50"}, "mean_bader_charge_e": -0.43, "work_function_eV": 4.09, "largest_move_of_a_slab_atom_Å": 0.22, "the_last_copy's_wavenumbers_cm-1": "75 110 155", "structure_Å": "Ta 2.72 8.55 1.07"}}, {"copies": 4, "per_nm²": 2.9, "each_further_copy_eV": {"rev-vdW-DF2": 0.88, "r²SCAN+rVV10": 0.96, "optB88-vdW": 0.86, "RPBE": 0.79, "range": "0.17 eV, 19% of their mean size (0.10 eV without RPBE)", "signs": "agree"}, "mean_of_all_copies_eV": {"rev-vdW-DF2": 1.21, "r²SCAN+rVV10": 1.32, "optB88-vdW": 1.18, "RPBE": 1.1}, "in_rev-vdW-DF2": {"copies_by_their_bonds": {"Ta to 5 Al and 2 Ta": 2, "Ta to 4 Al and 1 Ta": 2}, "bonds_to_the_slab_Å": {"Ta–Al": "2.54 to 2.86", "Ta–Ta": "2.68 to 3.63"}, "to_the_nearest_other_copy_Å": "2.73", "contacts_of_bonding_length_between_copies": {"Ta–Ta": 4}, "mean_bader_charge_e": -0.54, "work_function_eV": 4.22, "largest_move_of_a_slab_atom_Å": 0.32, "the_last_copy_is_bonded": "Ta to 4 Al and 1 Ta", "the_last_copy's_wavenumbers_cm-1": "98 119 127", "structure_Å": "Ta 2.72 4.27 1.18; Ta 8.16 4.28 1.18; Ta 5.44 4.28 1.45; Ta 0.00 4.28 1.45"}}, {"copies": 6, "per_nm²": 4.3, "each_further_copy_eV": {"rev-vdW-DF2": 1.62, "r²SCAN+rVV10": 1.7, "optB88-vdW": 1.59, "RPBE": 1.49, "range": "0.21 eV, 13% of their mean size (0.11 eV without RPBE)", "signs": "agree"}, "mean_of_all_copies_eV": {"rev-vdW-DF2": 1.35, "r²SCAN+rVV10": 1.45, "optB88-vdW": 1.32, "RPBE": 1.23}, "in_rev-vdW-DF2": {"copies_by_their_bonds": {"Ta to 4 Al and 1 Ta": 3, "Ta to 5 Al and 1 Ta": 2, "Ta to 5 Al and 2 Ta": 1}, "bonds_to_the_slab_Å": {"Ta–Al": "2.54 to 2.96", "Ta–Ta": "2.64 to 3.66"}, "to_the_nearest_other_copy_Å": "2.51 to 2.72", "contacts_of_bonding_length_between_copies": {"Ta–Ta": 5}, "mean_bader_charge_e": -0.52, "work_function_eV": 4.15, "largest_move_of_a_slab_atom_Å": 0.32, "the_last_copy_is_bonded": "Ta to 4 Al and 1 Ta", "the_last_copy's_wavenumbers_cm-1": "85 113 150", "structure_Å": "Ta 2.67 4.29 1.17; Ta 8.04 4.27 1.20; Ta 5.38 4.26 1.49; Ta -0.03 4.32 1.46; Ta -0.37 8.54 1.27; Ta 8.00 8.63 1.38"}}, {"copies": 10, "per_nm²": 7.2, "each_further_copy_eV": {"rev-vdW-DF2": 0.65, "r²SCAN+rVV10": 0.69, "optB88-vdW": 0.64, "RPBE": 0.58, "range": "0.11 eV, 17% of their mean size (0.05 eV without RPBE)", "signs": "agree"}, "mean_of_all_copies_eV": {"rev-vdW-DF2": 1.07, "r²SCAN+rVV10": 1.14, "optB88-vdW": 1.05, "RPBE": 0.97}, "in_rev-vdW-DF2": {"copies_by_their_bonds": {"Ta to 4 Al and 1 Ta": 4, "Ta to 5 Al": 4, "Ta to 1 Al": 2}, "bonds_to_the_slab_Å": {"Ta–Al": "2.60 to 2.96", "Ta–Ta": "2.70 to 2.79"}, "to_the_nearest_other_copy_Å": "2.57 to 2.76", "contacts_of_bonding_length_between_copies": {"Ta–Ta": 17}, "mean_bader_charge_e": -0.34, "work_function_eV": 4.2, "largest_move_of_a_slab_atom_Å": 0.29, "the_last_copy_is_bonded": "Ta to 5 Al", "the_last_copy's_wavenumbers_cm-1": "122 123 138", "structure_Å": "Ta 2.72 0.03 1.52; Ta 5.44 12.68 1.47; Ta 2.70 8.65 1.46; Ta 8.18 8.65 1.45; Ta 8.19 12.72 1.27; Ta 2.69 12.72 1.27; Ta 9.59 10.72 2.82; Ta 1.28 10.72 2.81; Ta 5.44 8.64 1.27; Ta 0.00 8.64 1.34"}}, {"copies": 12, "per_nm²": 8.6, "each_further_copy_eV": {"rev-vdW-DF2": 0.1, "r²SCAN+rVV10": 0.17, "optB88-vdW": 0.09, "RPBE": 0.09, "range": "0.08 eV, 71% of their mean size (0.08 eV without RPBE)", "signs": "agree"}, "mean_of_all_copies_eV": {"rev-vdW-DF2": 0.91, "r²SCAN+rVV10": 0.98, "optB88-vdW": 0.89, "RPBE": 0.82}, "in_rev-vdW-DF2": {"copies_by_their_bonds": {"Ta to 5 Al": 4, "Ta to 4 Al and 1 Ta": 4, "Ta to 1 Al": 4}, "bonds_to_the_slab_Å": {"Ta–Al": "2.63 to 2.91", "Ta–Ta": "2.76"}, "to_the_nearest_other_copy_Å": "2.69 to 2.72", "contacts_of_bonding_length_between_copies": {"Ta–Ta": 28}, "mean_bader_charge_e": -0.23, "work_function_eV": 4.44, "largest_move_of_a_slab_atom_Å": 0.27, "the_last_copy_is_bonded": "Ta to 5 Al", "the_last_copy's_wavenumbers_cm-1": "117 124 126", "structure_Å": "Ta 2.66 4.35 1.31; Ta 8.10 4.35 1.31; Ta 5.41 4.30 1.50; Ta -0.03 4.30 1.50; Ta -0.06 8.48 1.31; Ta 8.13 8.53 1.50; Ta 6.92 6.34 2.86; Ta 9.64 6.49 2.86; Ta 2.69 8.53 1.50; Ta 1.48 6.34 2.86; Ta 4.20 6.49 2.86; Ta 5.38 8.48 1.31"}}, {"copies": 16, "per_nm²": 11.5, "each_further_copy_eV": {"rev-vdW-DF2": 0.94, "r²SCAN+rVV10": 0.93, "optB88-vdW": 0.92, "RPBE": 0.85, "range": "0.09 eV, 10% of their mean size (0.02 eV without RPBE)", "signs": "agree"}, "mean_of_all_copies_eV": {"rev-vdW-DF2": 0.91, "r²SCAN+rVV10": 0.97, "optB88-vdW": 0.9, "RPBE": 0.83}, "in_rev-vdW-DF2": {"copies_by_their_bonds": {"Ta to 1 Al": 5, "Ta to 4 Al and 1 Ta": 5, "Ta to 5 Al": 4, "Ta to 2 Al": 1, "Ta to 5 Al and 1 Ta": 1}, "bonds_to_the_slab_Å": {"Ta–Al": "2.62 to 3.28", "Ta–Ta": "2.76 to 3.53"}, "to_the_nearest_other_copy_Å": "2.61 to 2.75", "contacts_of_bonding_length_between_copies": {"Ta–Ta": 37}, "mean_bader_charge_e": -0.23, "work_function_eV": 4.12, "largest_move_of_a_slab_atom_Å": 0.39, "the_last_copy_is_bonded": "Ta to 4 Al and 1 Ta", "the_last_copy's_wavenumbers_cm-1": "95 111 140", "structure_Å": "Ta 6.66 6.47 2.90; Ta 8.16 8.48 1.56; Ta 8.21 4.35 1.35; Ta 0.08 8.59 1.37; Ta 5.54 8.49 1.35; Ta 2.78 8.56 1.57; Ta 2.76 4.37 1.28; Ta 5.41 4.12 1.63; Ta 1.30 10.63 2.75; Ta 4.03 6.31 2.93; Ta -0.28 12.57 1.47; Ta 3.45 2.12 2.60; Ta 5.02 0.09 1.42; Ta 9.45 6.31 2.91; Ta 1.31 6.58 2.92; Ta 0.00 4.34 1.63"}}, {"copies": 18, "per_nm²": 12.9, "each_further_copy_eV": {"rev-vdW-DF2": 0.48, "r²SCAN+rVV10": 0.28, "optB88-vdW": 0.49, "RPBE": 0.3, "range": "0.21 eV, 54% of their mean size (0.21 eV without RPBE)", "signs": "agree"}, "mean_of_all_copies_eV": {"rev-vdW-DF2": 0.87, "r²SCAN+rVV10": 0.89, "optB88-vdW": 0.85, "RPBE": 0.77}, "in_rev-vdW-DF2": {"copies_by_their_bonds": {"Ta to 5 Al and 1 Ta": 6, "Ta to 2 Al and 1 Ta": 6, "Ta to 4 Al and 1 Ta": 3, "Ta to 2 Al": 2, "Ta to 1 Al": 1}, "bonds_to_the_slab_Å": {"Ta–Al": "2.65 to 3.25", "Ta–Ta": "2.79 to 3.60"}, "to_the_nearest_other_copy_Å": "2.55 to 2.88", "contacts_of_bonding_length_between_copies": {"Ta–Ta": 44}, "work_function_eV": 4.26, "largest_move_of_a_slab_atom_Å": 0.39, "the_last_copy_is_bonded": "Ta to 2 Al and 1 Ta", "the_last_copy's_wavenumbers_cm-1": "91 106 123", "structure_Å": "Ta 2.53 12.88 1.43; Ta 10.80 1.78 2.73; Ta 5.28 3.03 2.14; Ta -2.41 12.42 1.39; Ta 2.76 9.91 2.12; Ta 8.18 8.79 1.57; Ta -0.13 4.26 1.56; Ta 7.75 4.47 1.37; Ta 2.88 4.26 1.41; Ta 8.30 -0.11 1.57; Ta 2.80 7.19 2.18; Ta 5.33 5.75 2.20; Ta 5.22 8.59 1.38; Ta 0.40 8.64 1.40; Ta 2.84 1.24 2.19; Ta 8.07 2.35 2.75; Ta 6.74 10.61 2.79; Ta 0.07 11.36 2.16"}}, {"copies": 22, "per_nm²": 15.8, "each_further_copy_eV": {"rev-vdW-DF2": 0.11, "r²SCAN+rVV10": 0.22, "optB88-vdW": 0.11, "RPBE": 0.18, "range": "0.11 eV, 71% of their mean size (0.11 eV without RPBE)", "signs": "agree"}, "mean_of_all_copies_eV": {"rev-vdW-DF2": 0.73, "r²SCAN+rVV10": 0.77, "optB88-vdW": 0.72, "RPBE": 0.66}, "in_rev-vdW-DF2": {"copies_by_their_bonds": {"Ta to 1 Al": 10, "Ta to 5 Al": 6, "Ta to 4 Al and 1 Ta": 6}, "bonds_to_the_slab_Å": {"Ta–Al": "2.68 to 2.98", "Ta–Ta": "2.86 to 2.88"}, "to_the_nearest_other_copy_Å": "2.59 to 2.73", "contacts_of_bonding_length_between_copies": {"Ta–Ta": 61}, "mean_bader_charge_e": -0.15, "work_function_eV": 4.0, "largest_move_of_a_slab_atom_Å": 0.24, "the_last_copy_is_bonded": "Ta to 1 Al", "the_last_copy's_wavenumbers_cm-1": "76 103 112", "structure_Å": "Ta 2.83 12.83 1.41; Ta 0.11 -0.01 1.41; Ta 9.46 2.29 2.98; Ta 4.01 2.28 2.99; Ta -1.41 10.84 2.96; Ta 4.02 10.81 2.96; Ta 2.78 8.51 1.62; Ta 8.20 8.48 1.61; Ta 5.51 4.23 1.61; Ta 0.05 4.29 1.66; Ta 8.23 4.28 1.42; Ta 2.83 4.28 1.43; Ta 8.24 -0.03 1.63; Ta 2.79 0.00 1.60; Ta 4.18 6.32 2.93; Ta 6.76 6.45 2.94; Ta 5.51 8.52 1.43; Ta 0.09 8.61 1.42; Ta 1.30 1.99 2.95; Ta 6.75 1.96 2.98; Ta 6.78 10.48 2.97; Ta 1.31 10.56 2.97"}}, {"copies": 24, "per_nm²": 17.2, "each_further_copy_eV": {"rev-vdW-DF2": -0.15, "r²SCAN+rVV10": -0.08, "optB88-vdW": -0.15, "RPBE": -0.11, "range": "0.07 eV, 57% of their mean size (0.07 eV without RPBE)", "signs": "agree"}, "mean_of_all_copies_eV": {"rev-vdW-DF2": 0.66, "r²SCAN+rVV10": 0.7, "optB88-vdW": 0.64, "RPBE": 0.6}, "in_rev-vdW-DF2": {"copies_by_their_bonds": {"Ta to 1 Al": 12, "Ta to 5 Al": 6, "Ta to 4 Al and 1 Ta": 6}, "bonds_to_the_slab_Å": {"Ta–Al": "2.71 to 2.93", "Ta–Ta": "2.88"}, "to_the_nearest_other_copy_Å": "2.71 to 2.72", "contacts_of_bonding_length_between_copies": {"Ta–Ta": 72}, "mean_bader_charge_e": -0.12, "work_function_eV": 4.01, "largest_move_of_a_slab_atom_Å": 0.22, "the_last_copy_is_bonded": "Ta to 5 Al", "the_last_copy's_wavenumbers_cm-1": "128 128 132", "structure_Å": "Ta 8.16 4.27 1.45; Ta 1.37 6.41 3.00; Ta -1.36 6.41 3.00; Ta 9.52 2.13 3.00; Ta 1.36 2.14 3.00; Ta 0.00 8.55 1.44; Ta 0.00 0.00 1.44; Ta 6.80 6.41 3.00; Ta 6.80 2.14 3.00; Ta 4.09 2.13 3.00; Ta 4.08 6.42 3.00; Ta 2.72 8.55 1.62; Ta 8.16 0.00 1.62; Ta 8.16 8.55 1.62; Ta 2.72 0.00 1.62; Ta 5.44 4.28 1.62; Ta -1.35 10.68 3.00; Ta 1.36 10.69 2.99; Ta 5.44 0.00 1.44; Ta 5.44 8.55 1.44; Ta 4.08 10.68 3.00; Ta 6.80 10.69 2.99; Ta 0.00 4.28 1.62; Ta 2.72 4.27 1.45"}}, {"copies": 25, "per_nm²": 17.9, "mean_of_all_copies_eV": {"rev-vdW-DF2": 0.65, "r²SCAN+rVV10": 0.7, "optB88-vdW": 0.64, "RPBE": 0.6}, "in_rev-vdW-DF2": {"copies_by_their_bonds": {"Ta to 1 Al": 11, "Ta to 4 Al and 1 Ta": 6, "Ta to 5 Al": 6, "Ta to 2 Al": 2}, "bonds_to_the_slab_Å": {"Ta–Al": "2.69 to 3.04", "Ta–Ta": "2.82 to 2.90"}, "to_the_nearest_other_copy_Å": "2.67 to 2.82", "contacts_of_bonding_length_between_copies": {"Ta–Ta": 77}, "mean_bader_charge_e": -0.14, "work_function_eV": 4.11, "largest_move_of_a_slab_atom_Å": 1.11, "the_last_copy_is_bonded": "Ta to 1 Al", "the_last_copy's_wavenumbers_cm-1": "43 92 115", "structure_Å": "Ta 6.83 6.34 3.00; Ta 9.51 6.50 3.02; Ta 9.90 2.12 2.89; Ta 8.15 0.08 1.67; Ta 8.13 8.56 1.63; Ta 1.36 3.50 3.67; Ta 4.07 6.39 2.99; Ta 1.37 6.56 3.08; Ta 5.48 0.04 1.47; Ta 3.70 2.15 2.89; Ta 5.44 8.55 1.45; Ta 0.00 8.55 1.45; Ta 8.12 12.67 1.41; Ta 2.76 4.43 1.41; Ta 1.37 0.76 3.66; Ta 6.81 10.72 2.99; Ta 4.05 10.76 3.00; Ta -1.36 10.53 3.08; Ta 2.75 8.54 1.63; Ta 0.01 12.60 1.55; Ta 1.37 10.61 3.02; Ta -0.01 4.50 1.55; Ta 8.12 4.23 1.48; Ta 5.45 4.20 1.67; Ta 6.79 2.13 2.99"}}], "denser_layers": "With 26 copies PET-MAD's relaxations left no such layer: a copy rose out of contact with the slab (24 starts); one of the slab's atoms left its site (8 starts). DFT didn't try that count. So the last row is where the search ended, and a real layer may saturate before or after it.", "unevenness": "In rev-vdW-DF2 these counts lie above patches of a thinner and a denser layer: 4 (2.23 eV a cell), 6 (4.16 eV a cell), 10 (4.13 eV a cell), 12 (3.02 eV a cell), 16 (4.17 eV a cell), 18 (3.82 eV a cell), 22 (1.64 eV a cell). Either the copies gather into islands, or the denser layer rebuilds the face, or the cell or the search missed a lower arrangement.", "whether_the_methods_agree_on_further_copies": {"margin_eV": 0.05, "on_each_member's_sign": {"agree": 9, "disagree": 0}, "on_each_pair's_order": {"agree": 34, "disagree": 0, "too_close_to_tell": 2}}, "doubts": ["Some of these results are doubtful; see the notes after them."], "notes_on_the_results": {"doubts": ["With 25 in the cell, atoms of the slab move by up to 1.1 Å, which the listed structures don't show. So those energies include a lifting of atoms or a rebuilding of the face, which wasn't searched for itself. They can lie several eV a cell above the lowest, so no further copy's energy is listed between such a row and the next."]}, "run_times": ["a search for a fragment's layers with the learned potential PET-MAD (114 atoms): 4,065 s on 16 vCPUs (AMD EPYC).", "anneals by molecular dynamics, and relaxations with a learned potential, and not DFT, 10 runs (85 to 109 atoms): 94 to 136 s each on one shared H100.", "relaxations with a learned potential, and not DFT, 10 runs (85 to 109 atoms): 1 to 2 s each on one shared H100.", "rev-vdW-DF2 relaxation of a slab in our DFT code, 30 runs (84 to 109 atoms): 35 to 974 s each on 16 vCPUs (AMD EPYC).", "rev-vdW-DF2 single point on a slab in our DFT code, with a search for lower electronic states, 12 runs (84 to 109 atoms): 18 to 789 s each on 16 vCPUs (AMD EPYC).", "r²SCAN+rVV10 single point on a slab in our DFT code, with a search for lower electronic states, 11 runs (84 to 109 atoms): 126 to 476 s each on 16 vCPUs (AMD EPYC).", "optB88-vdW single point on a slab in our DFT code, with a search for lower electronic states, 11 runs (84 to 109 atoms): 29 to 156 s each on 16 vCPUs (AMD EPYC).", "RPBE single point on a slab in our DFT code, with a search for lower electronic states, 11 runs (84 to 109 atoms): 28 to 116 s each on 16 vCPUs (AMD EPYC).", "rev-vdW-DF2 force constants of an adsorbate by finite differences in our DFT code, 10 runs (85 to 109 atoms): 111 to 216 s each on 16 vCPUs (AMD EPYC, Intel Xeon)."]}